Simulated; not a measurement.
{"formula": "Ca2Co", "space_group": "C2/m", "property": "relaxed structure and formation energy", "method": {"name": "r²SCAN+rVV10", "program": "dft", "known_error": "On layered crystals in our tests, it missed measured formation enthalpies by 0.08 eV per atom and volumes by 1.9% on average. Its competing phases and elements may have used any of our builds. Put on one zero, their energies agreed within 0.13 meV per atom in nine of ten, but about one magnetic run in fifty ended in another state."}, "notes": ["A learned potential took the relaxation's first steps, and DFT finished it. No distortion of lower symmetry was looked for, except any that an order of spins or orbitals brings, so the crystal may be unstable against one.", "The hull is built from a list of measured and predicted phases of these elements, in the same method. Most of those were relaxed by a learned potential and then loosely by DFT, which in a few left the potential's cell as it was.", "In our tests the cohesive energies of 22 transition metals missed by 0.4 eV per atom on average, and a compound carries its elements' errors in proportion.", "The states at the Fermi level are averaged over about 0.1 eV.", "A label such as Ca1 counts that element's sites, in the structure's order.", "Our list of phases has no other structure of this formula, so none was compared.", "r²SCAN puts the magnetic metals Cr, Fe and Co too low in energy beside many of their compounds, so one that has been made can seem unstable, most of all where that element is among its competing phases. In our tests, the formation energies of CoSb, Co₂P, Zr₂Co, HfCo₂, FeGe, FeSi and Cr₃Si lay about 0.1 to 0.2 eV per atom above measured ones, but those of Pt's alloys with Cr or Fe (CrPt₃, FePt, FePt₃ and Fe₃Pt) lay about as far below.", "r²SCAN+rVV10 can give a metal moments that are too large, or that the real one lacks, and can choose the wrong order."], "caution": "Some of these results are doubtful; see the notes after them.", "values": {"formation_energy_eV_per_atom": 0.129, "energy_above_hull_meV_per_atom": 129, "cohesive_energy_eV_per_atom": 3.01, "band_gap_eV": 0.0, "states_at_fermi_level_per_eV_per_atom": 0.76, "unenhanced_sommerfeld_coefficient_mJ_per_K2_per_mol_of_atoms": 1.78, "density_g_per_cm3": 2.58, "volume_Å3_per_atom": 29.88, "magnetic_order": "antiferromagnetic", "kind_of_order_is_decided_in_this_method": true, "net_moment_μB_per_formula_unit": 0.0, "dimensions_of_bonding": 2, "is_polar": false, "nearest_neighbours_Å": {"Co–Co": 2.24, "Ca–Co": 2.89}, "neighbours": {"Ca1": "3 Co (1 at 2.89 and 2 at 3.04 Å) and 4 Ca (2 at 3.74 and 2 at 3.82 Å)", "Ca2": "4 Co (1 at 2.93, 2 at 3.05 and 1 at 3.50 Å) and 6 Ca (2 at 3.66, 2 at 3.74 and 2 at 3.82 Å)", "Co": "2 Co at 2.24 Å (126° apart) and 7 Ca (6 at 2.89 to 3.05 and 1 at 3.50 Å)"}, "lowest_mixture_of_other_formulas": [{"formula": "Ca", "share_of_atoms": 0.667}, {"formula": "Co", "share_of_atoms": 0.333}], "energy_above_that_mixture_meV_per_atom": 129}, "structure": {"cell": {"a": 15.285, "b": 3.987, "c": 6.006, "beta": 101.67}, "sites": [["Ca", "4i", 0.086, 0, 0.2951], ["Ca", "4i", 0.3384, 0, 0.175], ["Co", "4i", 0.2617, 0, 0.5853]], "relaxed_in": "r²SCAN+rVV10", "before_relaxation": {"source": "a calculated one from the Open Quantum Materials Database", "space_group": "C2/m", "cell": {"a": 15.144, "b": 3.962, "c": 5.91, "beta": 102.32}, "sites": [["Ca", "4i", 0.0869, 0, 0.2936], ["Ca", "4i", 0.3384, 0, 0.1751], ["Co", "4i", 0.2609, 0, 0.5832]]}}, "notes_on_the_results": {"notes": ["The strongest bonds, judged by their lengths, form layers, and the shortest contact between those is Ca–Ca at 3.95 Å.", "The formation energy is relative to fcc Ca and ferromagnetic fcc Co (lower in r²SCAN+rVV10 than its usual form).", "The relaxed crystal is itself among the listed phases, one from OQMD.", "The Ca–Ca contact of 3.95 Å isn't counted as a bond, but is at most 5% longer than the bonds in Ca metal, so the crystal's bonding may well be three-dimensional after all."]}, "run_times": {"relaxation_and_ground_state": ["The learned potential PET-OMat, first guess at the structure, which DFT may not use (6 atoms): 13 s on 4 vCPUs (Intel Xeon).", "r²SCAN+rVV10 single point, 2 runs (6 atoms): 10 s (240 k-points, light settings) and 18 s (72 k-points, spin-polarised) on 4 vCPUs (AMD EPYC).", "r²SCAN+rVV10 single point, 15 runs (spin-polarised): from 9 s (6 atoms, 240 k-points, light settings) to 47 s (12 atoms, 320 k-points) on 16 vCPUs (AMD EPYC), summing to 5.3 min.", "r²SCAN+rVV10 relaxation, 2 runs (spin-polarised, 6 steps): 30 s (6 atoms, 240 k-points) and 35 s (12 atoms, 120 k-points) on 16 vCPUs (AMD EPYC).", "r²SCAN+rVV10 single point (6 atoms, 240 k-points, spin-polarised, light settings): 82 s on 16 vCPUs (AMD EPYC).", "r²SCAN+rVV10 single point with band energies (12 atoms, 320 k-points, bands at 232 k-points, spin-polarised): 72 s on 16 vCPUs (AMD EPYC).", "Together these used 2.4 vCPU-hours."]}}